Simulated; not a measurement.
{"formula": "FeCo3P4", "space_group": "Pm", "property": "relaxed structure and formation energy", "method": {"name": "r²SCAN", "program": "dft", "known_error": "On magnetic metals in our tests, it missed measured formation enthalpies by 0.08 eV per atom and volumes by 2% on average. Its competing phases and elements may have used one too. Put on one zero, their energies agreed within 0.13 meV per atom in nine of ten, but about one magnetic run in fifty ended in another state."}, "notes": ["A learned potential took the relaxation's first steps, and DFT finished it. No distortion of lower symmetry was looked for, except any that an order of spins or orbitals brings, so the crystal may be unstable against one.", "The hull is built from a list of measured and predicted phases of these elements, in the same method. Most of those were relaxed by a learned potential and then loosely by DFT, which in a few left the potential's cell as it was.", "In our tests the cohesive energies of 22 transition metals missed by 0.4 eV per atom on average, and a compound carries its elements' errors in proportion.", "The states at the Fermi level are averaged over about 0.1 eV.", "A label such as Co1 counts that element's sites, in the structure's order.", "Our list of phases has no other structure of this formula, so none was compared.", "r²SCAN puts the magnetic metals Cr, Fe and Co too low in energy beside many of their compounds, so one that has been made can seem unstable, most of all where that element is among its competing phases. In our tests, the formation energies of CoSb, Co₂P, Zr₂Co, HfCo₂, FeGe, FeSi and Cr₃Si lay about 0.1 to 0.2 eV per atom above measured ones, but those of Pt's alloys with Cr or Fe (CrPt₃, FePt, FePt₃ and Fe₃Pt) lay about as far below."], "caution": "Some of these results are doubtful; see the notes after them.", "structure": {"cell": {"a": 4.978, "b": 3.257, "c": 5.528, "beta": 90.14}, "sites": [["Fe", "1a", 0, 0, 0], ["Co", "1a", 0.4999, 0, 0.1004], ["Co", "1b", -0.0024, 0.5, 0.6011], ["Co", "1b", 0.497, 0.5, 0.5013], ["P", "1a", 0.3051, 0, 0.72], ["P", "1a", 0.8116, 0, 0.3794], ["P", "1b", 0.1853, 0.5, 0.2184], ["P", "1b", 0.6946, 0.5, 0.8841]], "relaxed_in": "r²SCAN", "before_relaxation": {"source": "a calculated one from the Open Quantum Materials Database", "space_group": "Pm", "cell": {"a": 5.027, "b": 3.237, "c": 5.58, "beta": 90.15}, "sites": [["Fe", "1a", 0, 0, 0], ["Co", "1a", 0.4995, 0, 0.1036], ["Co", "1b", 0.0038, 0.5, 0.6035], ["Co", "1b", 0.5028, 0.5, 0.5012], ["P", "1a", 0.309, 0, 0.7223], ["P", "1a", 0.8143, 0, 0.3802], ["P", "1b", 0.1883, 0.5, 0.221], ["P", "1b", 0.6973, 0.5, 0.8847]]}}, "values": {"formation_energy_eV_per_atom": -0.496, "energy_above_hull_meV_per_atom": 0, "cohesive_energy_eV_per_atom": 4.54, "band_gap_eV": 0.0, "states_at_fermi_level_per_eV_per_atom": 0.34, "unenhanced_sommerfeld_coefficient_mJ_per_K2_per_mol_of_atoms": 0.8, "density_g_per_cm3": 6.61, "volume_Å3_per_atom": 11.2, "magnetic_order": "ferromagnetic", "kind_of_order_is_decided_in_this_method": false, "net_moment_μB_per_formula_unit": 0.28, "dimensions_of_bonding": 3, "is_polar": true, "nearest_neighbours_Å": {"Fe–P": 2.17, "Co–P": 2.18}, "neighbours": {"Fe": "6 P at 2.17 to 2.32 Å and 4 Co (2 at 2.55 and 2 at 2.74 Å) [FeP₆ octahedron, angles 71 to 105°]", "Co1 and Co2": "6 P at 2.18 to 2.35 Å, 2 Fe at 2.55 to 2.74 Å and 2 Co at 2.55 to 2.75 Å [CoP₆ octahedron, angles 71 to 106°]", "Co3": "6 P at 2.20 to 2.36 Å and 4 Co (2 at 2.55 and 2 at 2.75 Å) [CoP₆ octahedron, angles 72 to 105°]", "P1": "1 Fe at 2.17 Å and 5 Co (2 at 2.24, 1 at 2.31 and 2 at 2.33 Å)", "P2": "5 Co (1 at 2.19, 2 at 2.24 and 2 at 2.36 Å), 1 Fe at 2.30 Å and 2 P at 2.63 Å", "P3": "4 Co (1 at 2.20, 1 at 2.31 and 2 at 2.35 Å), 2 Fe at 2.23 Å and 2 P at 2.63 Å", "P4": "4 Co (1 at 2.18, 2 at 2.24 and 1 at 2.33 Å) and 2 Fe at 2.32 Å"}, "shortest_distances_of_other_pairs_Å": {"Fe–Fe": 3.26}, "lowest_mixture_of_other_formulas": [{"formula": "CoP", "space_group": "Pnma", "share_of_atoms": 0.75, "formation_energy_eV_per_atom": -0.505, "structure_is_from": "the Materials Project"}, {"formula": "FeP", "space_group": "Pnma", "share_of_atoms": 0.25, "formation_energy_eV_per_atom": -0.45, "structure_is_from": "the Materials Project"}], "energy_above_that_mixture_meV_per_atom": -5}, "notes_on_the_results": {"notes": ["Through its 6 P, Fe shares faces with 2 Co, edges with 2 Fe and 4 Co, and corners with 12 Co. Through its 6 P, Co1 shares faces with 2 Fe, edges with 6 Co, and corners with 4 Fe and 8 Co (Co–P–Co 122 to 133°). Through its 6 P, Co2 shares faces with 2 Co, edges with 4 Fe and 2 Co, and corners with 12 Co (Co–P–Co 122 to 133°). Through its 6 P, Co3 shares faces with 2 Co, edges with 6 Co, and corners with 8 Fe and 4 Co (Co–P–Co 128 to 129°).", "The formation energy is relative to ferromagnetic bcc Fe, ferromagnetic fcc Co (lower in r²SCAN than its usual form) and black P (measured enthalpies usually start from red P or else from white P, which lies higher).", "The relaxed crystal is itself among the listed phases, one from OQMD.", "The magnetic order is undecided, since the lowest states are too close to rank with confidence. DFT often gives a metal weak moments that the real one lacks, so this one's may not be real."]}, "run_times": {"relaxation_and_ground_state": ["The learned potential PET-OMat, first guess at the structure, which DFT may not use (8 atoms): 12 s on 4 vCPUs (AMD EPYC).", "r²SCAN single point, 2 runs (8 atoms): 14 s (480 k-points, light settings) and 18 s (90 k-points, spin-polarised) on 4 vCPUs (AMD EPYC).", "r²SCAN single point, 19 runs: from 12 s (8 atoms, 480 k-points, spin-polarised, light settings) to 25 s (8 atoms, 924 k-points, spin-polarised) on 16 vCPUs (AMD EPYC), summing to 5.2 min.", "r²SCAN relaxation, 6 runs (8 atoms): from 17 s (420 k-points, spin-polarised, 3 steps) to 34 s (420 k-points, spin-polarised, 7 steps) on 16 vCPUs (AMD EPYC), summing to 2.6 min.", "r²SCAN single point with band energies (8 atoms, 924 k-points, bands at 626 k-points, spin-polarised): 51 s on 16 vCPUs (AMD EPYC).", "Together these used 2.4 vCPU-hours."]}}